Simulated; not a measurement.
{"formula": "CsCdInTe3", "space_group": "C2/c", "property": "the gap and the moments in a hybrid functional", "method": {"name": "a hybrid functional, starting from the crystal as relaxed in r²SCAN+rVV10", "program": "dft", "settings": {"hybrid": "r2SCAN0"}, "run_in": "r²SCAN0", "as_run": ["The DFT code calculated the crystal as relaxed in r²SCAN+rVV10, with no atom moved, in r²SCAN0, which has 25% exact exchange at every range, with the rest of exchange and correlation from r²SCAN."], "in_general": "Bands and any moments are made self-consistent in the hybrid from the ground state's magnetic order, with atoms held and without spin–orbit coupling. The less a crystal screens, the more exact exchange it needs. In our tests against 125 nonmagnetic solids' measured gaps, HSE06 was mostly nearer where PBE0 gave under 5 eV, which averaged 0.5 too wide. PBE0 was nearer above. Beyond 6.5 eV both fell short. The DFT code gives the levels and the moments, and our own scripts find the band edges among them.", "caveats": ["Spin–orbit coupling, which is left out, may narrow this gap. In our tests on 257 tellurides, pooled over methods from PBE and r²SCAN to hybrids and G₀W₀, it took 0.2 eV off the gap in the median, and up to 0.6."]}, "notes": ["The DFT code calculated the crystal as relaxed in r²SCAN+rVV10, with no atom moved, in r²SCAN0, which has 25% exact exchange at every range, with the rest of exchange and correlation from r²SCAN."], "values": {"band_gap_by_r²SCAN0_in_eV": 3.0}, "structure": {"cell": {"a": 12.591, "b": 12.591, "c": 24.51, "beta": 97.37}, "sites": [["Cs", "8f", 0.0814, 0.312, 0.0769], ["Cs", "8f", 0.1679, 0.0628, 0.4232], ["Cd", "4e", 0, 0.4394, 0.25], ["Cd", "4e", 0, 0.9353, 0.25], ["Cd", "8f", 0.2479, 0.3126, 0.75], ["In", "8f", 0.0321, 0.3127, 0.8785], ["In", "8f", 0.2181, 0.0626, 0.6218], ["Te", "8f", 0.0753, 0.1877, 0.5509], ["Te", "8f", 0.097, 0.0727, 0.1792], ["Te", "8f", 0.1179, 0.4482, 0.6791], ["Te", "8f", 0.1324, 0.3021, 0.3208], ["Te", "8f", 0.1532, 0.1771, 0.8209], ["Te", "8f", 0.1746, 0.4376, 0.9492]], "relaxed_in": "r²SCAN+rVV10", "starting_structure": "a measured one from the Crystallography Open Database"}, "notes_on_the_results": {"notes": ["Band gap (r²SCAN0): 3.00 eV, direct, at Γ. Spin–orbit coupling, which is left out, may narrow this gap. In our tests on 257 tellurides, pooled over methods from PBE and r²SCAN to hybrids and G₀W₀, it took 0.2 eV off the gap in the median, and up to 0.6. r²SCAN+rVV10's own gap is 1.73 eV, and direct."]}, "run_times": {"this_calculation": ["r²SCAN0 single point (48 atoms, 4 k-points): 71 s on 32 vCPUs (AMD EPYC)."]}}